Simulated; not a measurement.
{"material": "amorphous In₅₅Ga₁₇Zn₁₇Si₁₁ oxide", "nominal_atomic_percent": {"Ga": 6.88, "In": 22.27, "O": 59.51, "Si": 4.45, "Zn": 6.88}, "how_its_cells_were_made": "The learned potential PET-MAD-S 1.6 cooled 6 melts of about 102 atoms (starting temperature 3100 to 3400 K) at 68 to 76 K/ps, with its pressure corrected to DFT's, to 45% of their starting temperature, and then to 300 K in a few ps. VASP, in r²SCAN+rVV10 without spin, then relaxed each glass's atoms and volume at 0 K. Springs kept the hot anions from pairing. So fast a quench leaves more disorder than a real glass has, and the composition may really crystallise or unmix.", "cells": 6, "density": {"method": "The volume that VASP's r²SCAN+rVV10 gave after the learned potential's quench.", "known_error": "It was 4% from the measured density (root mean square) in 45 oxide glasses and dense films.", "g_per_cm3": 5.99}, "thermal_conductivity": {"method": "Calculated by the harmonic theory of Allen and Feldman, in r²SCAN+rVV10 without spin, by our plane-wave PAW DFT code. That relaxed each cell's atoms again at its volume, to 0.003 eV/Å, and found its force constants by perturbation theory, at 500 eV and Γ. They were interpolated to 4×4×4 wavevectors, with the long-ranged forces of the Born charges. A mode's diffusivity sums its couplings to the others by the heat flux, and we gave that sum's delta function a Gaussian's standard deviation of 0.99 to 1.1 meV, which is four spacings of the lower half of the modes. The modes have Bose–Einstein statistics, and the structure is frozen at every temperature. Anharmonicity, the long free paths of sound waves, any electrons' heat and a film's interfaces are left out.", "known_error": "It usually reads low, and it failed its check on films. For about 55 bulk oxide glasses at room temperature, it gave a median 0.8 of the measured value, and 0.65 to 1.1 for eight in ten. About a quarter of those were measured as diffusivities, which we multiplied by our own heat capacities. For 19 oxide and nitride films the median was 0.8 too, but that range was 0.5 to 1.6, and it predicted the changes between one laboratory's films no better than assuming none. In–Zn and In–Ga–Zn oxides read 0.45 to 0.75, and no oxide of Hf or Zr could be checked. Other temperatures are nearly unchecked, and the cold values can be much lower still, as Si₃N₄'s was at 100 K.", "numerical_tests": "In tests on three to fourteen oxide cells each, other k-points, a higher cutoff or HSE06 moved the value at 300 K by under 2%. Twice the atoms moved Al₂O₃'s by 2%, and SiO₂'s by −1 ± 8%. VASP's force constants, with our own sum, agreed within 3% in two cells.", "at_300_k_w_per_m_k": 0.729, "its_standard_error_over_the_cells": 0.004, "by_cell_at_300_k_w_per_m_k": {"1": 0.725, "2": 0.725, "3": 0.743, "4": 0.716, "5": 0.727, "6": 0.736}, "thermal_diffusivity_at_300_k_mm2_per_s": 0.293, "by_temperature_w_per_m_k": {"100 K": 0.429, "150 K": 0.553, "200 K": 0.635, "250 K": 0.691, "300 K": 0.729, "400 K": 0.775, "500 K": 0.801, "600 K": 0.816}}, "minimum_thermal_conductivity": {"method": "Cahill and Pohl's formula, for comparison, with the speeds of sound from Voigt's averages of VASP's r²SCAN+rVV10 elastic constants. For those a learned potential proposed how the ions follow a strain.", "known_error": "For about 75 oxides and nitrides, the value at 300 K was a median 1.0 times the measured one, and 0.7 to 1.6 for eight in ten. Such cells' Young's moduli average about a fifth under the measured ones, so the speeds are probably a tenth low.", "longitudinal_and_transverse_speeds_km_per_s": [5.11, 2.54], "at_300_k_w_per_m_k": 0.93, "at_high_temperature_w_per_m_k": 1.0}, "thermodynamics": {"method": "Our harmonic sums over the same r²SCAN+rVV10 modes of our DFT code, at constant volume.", "known_error": "They weren't checked against measurements. They leave out anharmonicity, expansion, the glass transition and the configurational entropy.", "heat_capacity_j_per_g_k": {"100 K": 0.187, "150 K": 0.269, "200 K": 0.333, "250 K": 0.38, "300 K": 0.415, "400 K": 0.461, "500 K": 0.487, "600 K": 0.503}, "vibrational_entropy_at_300_k_j_per_k_and_mole_of_atoms": 21.1, "zero_point_energy_mev_per_atom": 67.2}, "vibrations": {"method": "Our sums over the same harmonic r²SCAN+rVV10 modes and Allen–Feldman diffusivities of our DFT code, with the cells pooled. A participation ratio is 1 where all atoms share a mode's energy equally.", "known_error": "They weren't checked against measurements. In four cells of various glasses, VASP's wavenumbers agreed within about 5 cm⁻¹ (root mean square). So small a cell describes the lowest band poorly, and overstates a localised mode's participation ratio.", "columns": ["per cent of the modes", "their mean diffusivity in mm²/s", "per cent of the conductivity at 300 K", "their mean participation ratio at Γ", "per cent of the infrared intensity at Γ, by the Born charges of every cell"], "by_wavenumber_per_cm": {"0 to 100": [11.0, 0.517, 25.2, 0.26, 1.4], "100 to 200": [21.5, 0.385, 35.5, 0.35, 7.2], "200 to 300": [15.5, 0.24, 15.0, 0.37, 11.0], "300 to 400": [11.7, 0.187, 7.8, 0.26, 15.8], "400 to 500": [12.2, 0.208, 7.8, 0.25, 22.3], "500 to 600": [11.7, 0.192, 5.8, 0.23, 14.8], "600 to 700": [8.2, 0.128, 2.3, 0.13, 7.9], "700 to 800": [2.6, 0.04, 0.2, 0.04, 2.6], "800 to 900": [2.8, 0.044, 0.2, 0.05, 6.8], "900 to 1000": [2.2, 0.072, 0.2, 0.04, 7.8], "1000 to 1100": [0.6, 0.064, 0.0, 0.03, 2.4]}}, "dielectric_response": {"method": "Perturbation theory in r²SCAN+rVV10 by our DFT code, on a shifted 2×2×2 mesh, with the ions' part from the harmonic modes at Γ. One soft mode can dominate that part in a cell, so these are medians over every cell.", "known_error": "These weren't themselves checked against measurements. In 356 oxide cells both constants were a median 2% above those of a method in VASP, whose static constant erred by about 25% against measured oxides. That one was 1.6 to 1.8 times too high for five of nine films with much La or Zr, and only 0.4 to 0.6 of the four highest measured constants, those of Nb₂O₅, SrTa₂O₆, LaLuO₃ and a bismuth borate.", "electronic_dielectric_constant": 4.0, "static_dielectric_constant": 13.9, "mean_born_charges_e": {"Ga": 2.91, "In": 3.23, "O": -2.04, "Si": 3.29, "Zn": 2.14}}, "run_times": ["r²SCAN+rVV10 relaxation, perturbation theory with a field and Allen–Feldman sums in our DFT code, 6 runs (99 to 104 atoms): 547 to 741 s each on 16 vCPUs (AMD EPYC)."]}